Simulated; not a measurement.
{"molecule": "La(SiMe3)Cl2", "what": "The cross section and rate for the ionisation of dichloro(trimethylsilyl)lanthanum by electrons, with its polarisability, in the gas", "formula": "C3H9Cl2LaSi", "ligands": {"SiMe3": "trimethylsilyl"}, "about": "Each species is calculated as one molecule in vacuum, in its lowest form found. Molecules are chosen to fill series, and some have never been made.", "note": "La(SiMe3)Cl2 has 1 further La–C contact at a bonding distance (2.73 Å) and 2 further La–H contacts at a bonding distance (2.71 Å).", "series": ["The ions of M(SiMe3)Cl2, in the gas", "The ions of LaCl2X, in the gas"], "method": {"structure": "The lowest form found of the neutral, a singlet, from starts that the learned potential OrbMol-v2 proposed. It was relaxed in ωB97X-D3(BJ), in PySCF.", "cross_section": "The binary-encounter-Bethe (BEB) model of Kim and Rudd (Phys. Rev. A 50, 3954), a formula with no fitted constant, on the binding and kinetic energies of Hartree–Fock orbitals from PySCF 2.15.1. Those are in def2-TZVP. The level with the largest share (97%) of the orbital that ωB97X-D3(BJ)'s ion lacks is moved to ωB97M-V's vertical ionisation energy, as is any that lies above that, and the others keep Hartree–Fock's energies, which are often too deep. The rates depend strongly on those levels, so they're rougher than the peak. It's the total over all the ions that a collision gives, but leaves out excitation followed by autoionisation. Orbitals of like energies are listed together. Atoms beyond Ne have that basis uncontracted, and SBKJC core potentials, after Huo and Kim (Chem. Phys. Lett. 319, 576). Ionisation from those cores is left out.", "on_G₀W₀'s_levels": "The same sum, on ωB97X-D3(BJ)'s orbitals in that basis, with their binding energies from PySCF's G₀W₀ (density-fitted, by analytic continuation), and with no level moved. Each estimates a band of the photoelectron spectrum, without spin–orbit coupling, though beyond about 20 eV a real band often breaks up into satellites. Levels that DFT puts deeper than 40 eV only keep DFT's energies, and are marked so. A level's make-up is Löwdin's, in the free atoms' orbitals.", "dipole_and_polarisability": "ωB97M-V without its VV10 term, in PySCF, with all electrons in x2c-TZVPPall and diffuse functions. The polarisability is the electronic part alone, from the dipole in small static fields."}, "checks_against_measurements": ["On 1 measured peak cross section of a transition metal's compound, BEB on Hartree–Fock's levels is off by 0.30 Å² (2.0%), but that is too few to judge. BEB on G₀W₀'s levels is off by 9.7%.", "The rates, and the cross sections away from the peak, aren't checked.", "On 23 measured first photoelectron bands of transition metals' compounds (mostly closed shells), G₀W₀ is off by a mean of 0.25 eV (2.6%) and at most 0.7 eV, which passes the limit of 5% that was set beforehand. Their deeper levels aren't checked.", "On 16 measured polarisabilities (of hydrides, halides, three metallocenes and OsO4), ωB97M-V is off by a mean of 0.31 Å³ (3.6%), which passes the limit of 6% that was set beforehand, as do its trends. It had no case like this one, so this counts as unchecked."], "vertical_ionisation_energy_eV": {"ωB97M-V": 7.71, "PBE0-D3(BJ)": 7.52, "r²SCAN-D4": 7.4, "B2GP-PLYP-D3(BJ)": 7.6, "CCSD(T)": 7.72}, "Hartree–Fock_orbitals_[binding_eV,kinetic_eV,electrons]": [[8.1, 18.0, 2, "moved to the ionisation energy"], [11.8, 22.9, 6], [11.8, 27.6, 2], [12.2, 22.4, 4], [12.4, 26.7, 2], [12.8, 23.0, 2], [14.8, 25.9, 4], [15.3, 24.5, 4], [16.4, 24.1, 4], [17.3, 19.2, 2], [25.4, 32.6, 4], [26.5, 21.9, 2], [26.5, 28.6, 2], [27.7, 18.6, 2], [28.9, 23.7, 2], [29.7, 20.5, 2], [30.3, 17.6, 2], [49.6, 17.0, 2], [305.4, 435.9, 6]], "BEB_cross_section_Å²": {"8 eV": 0.0972, "10 eV": 0.798, "12 eV": 1.49, "15 eV": 4.44, "20 eV": 9.99, "30 eV": 17.1, "50 eV": 22.6, "70 eV": 23.5, "100 eV": 22.4, "200 eV": 17.2, "500 eV": 9.82, "1000 eV": 5.88}, "its_peak": {"eV": 68, "Å²": 23.5}, "BEB_rate_coefficient_for_Maxwellian_electrons_m³_per_s": {"kT = 2 eV": {"value": 1.1e-15, "with_the_methods'_highest_and_lowest_ionisation_energies": [1e-15, 1.2e-15]}, "kT = 3 eV": {"value": 6.7e-15, "with_the_methods'_highest_and_lowest_ionisation_energies": [6.7e-15, 7.4e-15]}, "kT = 5 eV": {"value": 3.8e-14, "with_the_methods'_highest_and_lowest_ionisation_energies": [3.8e-14, 3.9e-14]}, "kT = 10 eV": {"value": 1.8e-13, "with_the_methods'_highest_and_lowest_ionisation_energies": [1.8e-13, 1.8e-13]}}, "on_G₀W₀'s_levels": {"G₀W₀_levels_[binding_eV,kinetic_eV,electrons,make-up]": [[7.8, 18.8, 2, "45% Si 3p"], [11.0, 23.3, 6, "89% Cl 3p"], [11.0, 27.5, 2, "58% C 2p"], [11.4, 22.5, 4, "84% Cl 3p"], [11.5, 27.3, 2, "58% C 2p"], [11.9, 22.9, 2, "86% Cl 3p"], [13.9, 26.5, 4, "59% C 2p, 38% H 1s"], [14.3, 24.8, 4, "58% C 2p, 34% H 1s"], [15.1, 24.4, 2, "57% C 2p, 31% H 1s"], [15.4, 24.5, 2, "56% C 2p, 37% H 1s"], [15.7, 19.5, 2, "54% C 2p, 25% Si 3s"], [22.3, 33.3, 4, "51% C 2s, 37% H 1s"], [22.8, 19.0, 2, "76% Cl 3s"], [23.2, 30.1, 2, "43% C 2s, 30% H 1s"], [23.4, 16.7, 2, "78% Cl 3s"], [26.5, 23.1, 4, "90% La 5p"], [26.8, 20.0, 2, "77% La 5p"], [44.8, 17.2, 2, "97% La 5s", "DFT's"], [279.5, 435.5, 6, "99% C 1s", "DFT's"]], "BEB_cross_section_Å²": {"8 eV": 0.0696, "10 eV": 0.739, "12 eV": 2.01, "15 eV": 5.7, "20 eV": 12.0, "30 eV": 20.0, "50 eV": 25.8, "70 eV": 26.4, "100 eV": 25.0, "200 eV": 19.0, "500 eV": 10.8, "1000 eV": 6.43}, "its_peak": {"eV": 65, "Å²": 26.5}, "BEB_rate_coefficient_for_Maxwellian_electrons_m³_per_s": {"kT = 2 eV": 1.2e-15, "kT = 3 eV": 8.1e-15, "kT = 5 eV": 4.5e-14, "kT = 10 eV": 2.1e-13}, "agreement": "Its first level, at 7.78 eV, is 1% above ωB97M-V's vertical ionisation energy. Its peak is 13% above that on Hartree–Fock's levels, and its rate at kT = 3 eV is 20% above theirs."}, "in_ωB97M-V": {"dipole_moment_D": 3.26, "mean_polarisability_Å³": 22.4}, "atoms_in_ωB97X-D3(BJ)_Å": "La 0.000 0.000 0.000; C 2.839 -2.474 -1.874; Si 2.202 -0.714 -1.635; C 3.234 0.430 -2.724; C 0.453 -0.760 -2.587; H 2.166 -3.213 -1.409; H 3.824 -2.588 -1.394; H 2.952 -2.731 -2.941; H 4.248 0.536 -2.305; H 2.797 1.440 -2.777; H 3.333 0.040 -3.751; H 0.694 -1.072 -3.614; H -0.280 -1.515 -2.230; H -0.065 0.216 -2.705; Cl -0.459 2.557 0.287; Cl -0.919 -1.958 1.464", "run_times": ["ωB97X-D3(BJ) relaxations of a neutral species, with its vibrations, and its single points in four functionals and with spin–orbit coupling, and its ions at that structure, its Hartree–Fock orbitals and its dipole in small fields, in PySCF (16 atoms): 1,164 s on 8 vCPUs (AMD EPYC).", "ωB97X-D3(BJ) single points of a neutral and its cation, with the neutral's Hartree–Fock orbitals and G0W0 levels, in PySCF (16 atoms): 201 s on 8 vCPUs (AMD EPYC)."]}